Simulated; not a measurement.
{"formula": "LiCoO2", "space_group": "R-3m", "property": "refractive index and optical absorption", "method": {"name": "r²SCAN+U by independent particles, moved to HSE06's gap, without excitons, local fields, phonons or spin–orbit coupling", "program": "dft"}, "notes": ["The onsets share the error of HSE06's gap. In our tests on eight compounds of Cr, Fe, Co or Ni without moments, HSE06's gap was always wider than the measured one, by 0.5 to 2.3 eV, about as much as it lay above plain r²SCAN's.", "Coordinates of k are in the reciprocal axes of the conventional cell.", "The remaining notes are on the crystal's structure and ground state.", "In a compound of low-spin Fe, Co or Ni without moments, the gap in r²SCAN+U can be too wide as well as too narrow."], "caution": "Some of these results are doubtful; see the notes after them.", "structure": {"cell": {"a": 2.807, "c": 14.002}, "sites": [["Li", "3a", 0, 0, 0], ["Co", "3b", 0, 0, 0.5], ["O", "6c", 0, 0, 0.2398]], "relaxed_in": "r²SCAN+U (U = 2.3 eV on Co)", "starting_structure": "a measured one from the Crystallography Open Database"}, "values": {"refractive_index_at_long_wavelengths": 2.21, "electronic_permittivity": 4.89, "refractive_index_at_589_nm": 2.29, "refractive_index_at_589_nm_by_polarisation": {"across c": 2.37, "along c": 2.14}, "birefringence_at_long_wavelengths": 0.201, "birefringence_at_589_nm": 0.226, "abbe_number": 20, "onset_of_direct_absorption_at_1_per_μm_eV": 4.31, "onset_above_band_gap_eV": 0.08, "onset_of_direct_absorption_at_10_per_μm_eV": 4.42, "direct_absorption_at_589_nm_per_μm": 0, "efficiency_of_an_ideal_solar_cell_0.5_μm_thick_by_direct_absorption_percent": 0.0}, "ground_state": {"method": "r²SCAN+U", "program": "dft", "energy_above_hull_meV_per_atom": 0, "magnetic_order": "none"}, "notes_on_the_results": {"notes": ["The shift to HSE06's gap, of 1.36 eV, is probably set by d or f levels. It would then be false for the other transitions, and this spectrum far from the real one.", "Every transition is moved up by 1.36 eV, which makes the least direct gap 4.31 eV, as in HSE06. The band gap in HSE06 is 4.23 eV, and without phonons nothing is absorbed between the two.", "The transition across r²SCAN+U's least direct gap, at a point near k = (0.23, 0, 1.17), is weak: its Kane energy 2|p|²/m is 0.27 eV, as a mean over polarisations (0.15 across c and 0.53 along c). The first transition at that point whose mean Kane energy is 1 eV or more lies 1.72 eV higher.", "Up to 11 eV, the mean ε₂, smoothed, has 5 peaks, of which the lowest in energy and the most prominent are 8.2 at 5.0 eV, 8.3 at 6.0 eV, 7.2 at 7.3 eV and 3.2 at 10.3 eV.", "If this gap lies between the filled and the empty d levels of Co, HSE06 may overstate it, since in pyrite it sets such levels over 1 eV farther apart than GW does (Zhang and Jiang, 2021, Front. Chem. 9, 747972). The onsets would then be too high, and the index too low."], "on_the_method": {"known_error": "In our test on pyrite, in which so large a shift was set by d levels, this method put the edge of absorption over 1 eV too high."}}, "run_times": {"this_property": ["HSE06 single point with band energies (4 atoms, 256 k-points, bands at 5 k-points): 6 s on 16 vCPUs (AMD EPYC).", "r²SCAN+U single point with independent-particle optics, 2 runs (4 atoms, 1,323 k-points): 7 s (1 k-point for the optics, 12 empty bands) and 61 s (15 empty bands) on 4 vCPUs (AMD EPYC).", "Together these used 6.1 vCPU-minutes."]}}